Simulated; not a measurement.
{"formula": "V2CAs", "space_group": "P6_3/mmc", "property": "phonon spectrum", "method": {"name": "harmonic phonons by finite displacements in r²SCAN", "program": "The DFT code for the forces and phonopy 4.13 for the interpolation, with our own scripts for the force constants and sums", "known_error": "In our tests on crystals that r²SCAN makes metals without moments, the entropy at 298 K was typically 2% from the measured one and at worst 13% too low (13 crystals), the highest optical frequency at Γ, without any longitudinal shift, typically 4% and at worst 14% (14), and the zone's boundary wasn't tested."}, "notes": ["The force constants are from frozen waves at 8 distinct wavevectors, on a superlattice that is at least 12 Å across.", "The electrons are smeared by 0.15 eV, which weakens any anomaly that comes from the Fermi surface.", "The sums over the modes are given whether or not the crystal survives to each temperature, and leave out anharmonicity, thermal expansion and the electrons' part.", "The k-points can move a metal's low modes far: in our tests a denser mesh raised one by half in one metal, and made a large imaginary one real in another.", "An instability that the Fermi surface causes between the calculated wavevectors could be missed, as could a weak one to a uniform strain.", "The Debye temperature is that of a Debye spectrum with the same mean frequency, and can lie far from the usual one, which rests on the sound waves.", "The dispersion's lines are in the reciprocal axes of the conventional cell, and run from Γ up to the wave that doubles the primitive cell. A point with * is interpolated, which is least sure for the lowest branches, and can make a real mode imaginary."], "structure": {"cell": {"a": 3.11, "c": 11.243}, "sites": [["V", "4f", "1/3", "2/3", 0.5915], ["C", "2a", 0, 0, 0], ["As", "2c", "1/3", "2/3", 0.25]], "relaxed_in": "r²SCAN", "starting_structure": "a calculated one from the Materials Project"}, "values": {"has_imaginary_modes": false, "highest_frequency_cm-1": 642, "optical_frequencies_at_gamma_cm-1": [139, 139, 143, 143, 187, 203, 220, 220, 249, 249, 273, 284, 284, 341, 348, 576, 577, 629, 629, 638, 638], "frequencies_at_zone_boundary_cm-1": {"A": [75, 75, 75, 75, 105, 105, 191, 191, 191, 191, 256, 256, 271, 271, 271, 271, 339, 339, 576, 576, 633, 633, 633, 633], "M": [164, 169, 186, 188, 190, 209, 211, 221, 223, 231, 237, 267, 268, 276, 308, 308, 312, 321, 546, 547, 624, 631, 640, 642], "L": [166, 166, 185, 185, 201, 201, 216, 216, 237, 237, 246, 246, 272, 272, 307, 307, 318, 318, 548, 548, 627, 627, 641, 641]}, "dispersion_cm-1": {"(ζ, 0, 0)": {"ζ = 0": [0, 0, 0, 139, 139, 143, 143, 187, 203, 220, 220, 249, 249, 273, 284, 284, 341, 348, 576, 577, 629, 629, 638, 638], "ζ = 1/8*": [61, 78, 108, 123, 136, 145, 152, 215, 221, 222, 226, 248, 251, 273, 281, 284, 336, 348, 571, 572, 630, 632, 639, 640], "ζ = 1/4": [115, 128, 148, 156, 157, 176, 183, 217, 224, 228, 247, 258, 261, 275, 279, 280, 329, 348, 560, 561, 630, 636, 640, 641], "ζ = 3/8*": [152, 161, 166, 182, 197, 200, 201, 211, 223, 235, 237, 265, 268, 275, 294, 295, 322, 337, 550, 551, 626, 634, 639, 641], "ζ = 1/2": [164, 169, 186, 188, 190, 209, 211, 221, 223, 231, 237, 267, 268, 276, 308, 308, 312, 321, 546, 547, 624, 631, 640, 642]}, "(ζ, ζ, 0)": {"ζ = 0": [0, 0, 0, 139, 139, 143, 143, 187, 203, 220, 220, 249, 249, 273, 284, 284, 341, 348, 576, 577, 629, 629, 638, 638], "ζ = 1/6*": [127, 136, 165, 167, 168, 187, 190, 223, 224, 227, 228, 266, 268, 276, 280, 283, 328, 346, 556, 557, 631, 636, 639, 640], "ζ = 1/4": [159, 180, 184, 194, 195, 196, 211, 219, 223, 233, 234, 248, 268, 292, 293, 302, 314, 331, 546, 547, 631, 637, 638, 640], "ζ = 1/3*": [184, 184, 187, 194, 194, 202, 217, 225, 225, 233, 233, 238, 275, 296, 296, 304, 315, 315, 542, 543, 635, 635, 640, 640], "ζ = 1/2": [164, 169, 186, 188, 190, 209, 211, 221, 223, 231, 237, 267, 268, 276, 308, 308, 312, 321, 546, 547, 624, 631, 640, 642]}, "(0, 0, ζ)": {"ζ = 0": [0, 0, 0, 139, 139, 143, 143, 187, 203, 220, 220, 249, 249, 273, 284, 284, 341, 348, 576, 577, 629, 629, 638, 638], "ζ = 1/8*": [19, 19, 27, 126, 126, 155, 155, 173, 215, 217, 217, 252, 252, 272, 283, 283, 341, 347, 576, 577, 629, 629, 638, 638], "ζ = 1/4*": [38, 38, 53, 110, 110, 152, 168, 168, 210, 210, 231, 258, 258, 269, 281, 281, 339, 344, 576, 577, 630, 630, 637, 637], "ζ = 3/8*": [57, 57, 80, 93, 93, 129, 180, 180, 201, 201, 245, 264, 264, 264, 276, 276, 338, 341, 576, 577, 632, 632, 635, 635], "ζ = 1/2": [75, 75, 75, 75, 105, 105, 191, 191, 191, 191, 256, 256, 271, 271, 271, 271, 339, 339, 576, 576, 633, 633, 633, 633]}}, "density_of_states": {"bin_width_cm-1": 40, "percent_of_modes": [0, 1, 2, 6, 17, 19, 13, 11, 7, 0, 0, 0, 0, 6, 2, 15, 2]}, "mean_frequency_cm-1": 324, "mean_frequency_by_element_cm-1": {"V": 256, "C": 584, "As": 201}, "debye_temperature_of_the_mean_frequency_K": 622, "widest_gap_cm-1": 187, "branch_groups": [{"branches": 18, "range_cm-1": [0, 349], "kinetic_energy_percent": {"V": 65, "As": 33}}, {"branches": 2, "range_cm-1": [536, 577], "kinetic_energy_percent": {"C": 95}}, {"branches": 4, "range_cm-1": [624, 642], "kinetic_energy_percent": {"C": 94}}], "zero_point_energy_meV_per_atom": 60.3, "vibrational_free_energy_meV_per_atom": {"50 K": 60, "100 K": 59, "200 K": 51, "298 K": 34, "600 K": -55, "1000 K": -228}, "vibrational_entropy_J_per_K_mol_atoms": {"50 K": 0.6, "100 K": 3.9, "200 K": 12.6, "298 K": 19.9, "600 K": 35.3, "1000 K": 47.6}, "isochoric_heat_capacity_J_per_K_mol_atoms": {"50 K": 1.9, "100 K": 8.5, "200 K": 16.4, "298 K": 20.0, "600 K": 23.4, "1000 K": 24.4}, "isochoric_specific_heat_at_298_K_J_per_g_K": 0.424, "mean_on_site_force_constant_N_per_m": {"V": 219, "C": 249, "As": 191}, "rms_displacement_along_one_axis_at_298_K_Å": {"V": 0.058, "C": 0.063, "As": 0.058}, "rms_displacement_along_one_axis_at_0_K_Å": {"V": 0.038, "C": 0.051, "As": 0.035}, "rms_displacement_by_axis_at_298_K_Å": {"V": {"c": 0.055, "perpendicular to c": 0.06}, "C": {"c": 0.065, "perpendicular to c": 0.061}, "As": {"c": 0.054, "perpendicular to c": 0.06}}}, "measured": ["Measured: Debye temperature 444 K (211 MAX phase, calorimetric)."], "ground_state": {"method": "r²SCAN", "program": "dft", "energy_above_hull_meV_per_atom": 12, "magnetic_order": "none"}, "notes_on_the_results": {"notes": ["The zone's boundary is listed only where a wave doubles the cell. The softest mode there has 53% of its kinetic energy on V and 41% on As, and moves the atoms mostly perpendicular to c."]}, "run_times": {"this_property": ["r²SCAN single point (8 atoms, 1,536 k-points): 16 s on 4 vCPUs (AMD EPYC).", "r²SCAN single point, 32 runs: from 34 s (8 atoms, 1,536 k-points) to 4.0 min (32 atoms, 384 k-points) on 16 vCPUs (AMD EPYC), summing to 59 min.", "phonopy, phonon spectrum and thermal properties from given force constants (8 atoms): 3 s on 4 vCPUs (AMD EPYC).", "phonopy, phonon density of states from given force constants (8 atoms): 3 s on 4 vCPUs (AMD EPYC).", "phonopy, phonon dispersion from given force constants (8 atoms): 2 s on 4 vCPUs (AMD EPYC).", "Together these used 16 vCPU-hours."]}}